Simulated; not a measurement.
{"title": "A matched pair for the selective deposition of Mo: Mo(MeCp)(CO)₂(NO), with aniline as the inhibitor, on TiN(100) and on Al₂O₃", "precursor": "Mo(MeCp)(CO)₂(NO) [dicarbonyl(methylcyclopentadienyl)(nitrosyl)molybdenum]", "inhibitor": "aniline", "co-reactant": "H₂ [hydrogen]", "series": ["Selective deposition: each precursor, after aniline, on two surfaces. The first is bare TiN(100), and the second is amorphous Al₂O₃ with 7.2 OH per nm²", "Selective deposition: Mo(MeCp)(CO)₂(NO) [dicarbonyl(methylcyclopentadienyl)(nitrosyl)molybdenum], after each inhibitor, on two surfaces. The first is bare TiN(100), and the second is amorphous Al₂O₃ with 7.2 OH per nm²"], "method": "Plane-wave PAW DFT, on periodic slabs. Learned potentials quenched any glass and proposed the poses and paths, and r²SCAN+rVV10 refined the lowest, so it gives the structures, bond lengths and charges. The other functionals' energies are single points on those structures, with hybrids only where the slab has a gap. A lower pose or path may exist, and only a few sorts of first reaction were searched. On a layer those were up to three sorts at what is left of the surface, and one attack on the inhibitor.", "known_errors": "Such calculations failed our test of whether they predict a measured selectivity. A kinetic rule, which we fixed beforehand, turned their energies into a call of growth on one surface, on the other, or with no selectivity. It was right for 22 of 50 published cases (44%), where always saying “no selectivity” is right for 25. Of the 25 selective cases it got 6 and had 3 backwards, and it called 9 of the other 25 selective. Where all the functionals agreed it was right for 19 of 38. On 24 further cases it got 11, as does that same guess. This tests the slabs, the energies and that rule together, and says nothing of any one energy's accuracy. The simpler comparisons of rates that are given here weren't tested themselves, and neither they nor the methods' agreement should be read as a forecast of whether or where a film grows. Each surface is one small, ideal patch, which is taken to stay as it is. A rate is that of the most reactive site that was found, however scarce, so a face with few such sites can seem as reactive as one with many. Steps, grain boundaries, dirt, later reactions, the precursor's decomposition in the gas and the growth of nuclei are left out, so a ratio of first steps' rates isn't a film's selectivity. This method's transition states missed our check against measurements: r²SCAN+rVV10 put 18 of 19, mostly of small molecules on silicon and metals, lower against the gas than experiments do, and was off by 0.38 eV on average (76% of their mean size, or 3.7 decades in a rate at 250 °C), and rev-vdW-DF2 by 0.30 eV (59%). A second check judged r²SCAN+rVV10's mean errors by pass marks that we fixed beforehand. Its measurements are mostly of small molecules, and its desorptions mostly of weakly bound ones, near 200 K. The 55 free-energy barriers to desorption from metals were 22% off, mostly too high, which passes, but is no better than guessing one value for all (rev-vdW-DF2 was 30% off, mostly too low, and misses). Without Au and Ag r²SCAN+rVV10's error is 32%, which would miss. The 31 on bare oxides and graphite were 18% off, which passes (rev-vdW-DF2 was 29% off, and misses). The 20 prefactors of desorption were 1.5 decades off, mostly too high, which only just passes, but is no better than guessing one value for all. The 16 free-energy barriers to a first reaction on metals were 26% off, mostly too low, which misses (rev-vdW-DF2 was 26% off, mostly too low, and misses). The 14 free-energy barriers to a layer's decomposition on metals were 51% off, mostly too high, which misses, and is no better than guessing one value for all (rev-vdW-DF2 was 50% off, and misses). The worst was four times too high, in a perfect layer that left its fragments no free site, and 3 more layers gave no value. The 10 chances that a precursor reacts at a collision were 4.2 decades off, too high in 8, which misses, and is no better than guessing one value for all (rev-vdW-DF2 was 4.0 decades off, too high in 8, and misses). About half of those references are our estimates from the dose that saturates a face, whereas the calculation is for its best site. The 12 chances that H₂ or CH₄ reacts at a collision with a metal were 1.6 decades off, too high in 12, which passes (rev-vdW-DF2 was 1.0 decades off, too high in 10, and passes). The 43 full layers' densities were 27% off, which misses. On metals the outcome was right for 42 of 43 molecules that react on heating, and 18 of 27 that leave whole, which misses. Another 5 of its slowest cases hadn't ended. No rate was checked for a precursor of Mo, Ru or Hf, on a native oxide, or for any precursor on a layer. The Al₂O₃ slab isn't in its lowest form. The values here count from the slab as it was prepared, unless they say otherwise.", "definitions": "Energies are electronic ones, in eV, with no zero-point term. A binding energy, a top and a reaction energy count from the surface and the molecule apart, and are negative where they lie lower. A reaction's top is its highest saddle, or what stands in for one, and its products may lie higher still. Its barrier is that top above the whole molecule's bound state, as it's given. No barrier was searched between that state and the gas or a path's start, so the desorption barrier is taken as the binding's size. A reaction's values are those of the site where its path was followed, and its product may lie lower at another. A table of the fastest reaction's rates takes each method's own fastest at each temperature. But on a layer each reaction's way in from the gas was followed too, and gives the top where it's the harder step. A layer's loss counts from the intact layer, with any co-reactant apart. It's that of one of the better-held molecules, so a weaker one may go sooner, and the last ones later. A method that has no value for it is given r²SCAN+rVV10's in the fates. Those and the uptakes are a freshly dosed layer's, before any co-reactant. A star marks what is bound to the surface, and ·H a molecule or ligand that has taken up a hydrogen.", "rates": {"about": "Rates are by transition-state theory, from each named method's energies on r²SCAN+rVV10's structures, with a value for each temperature. The spread is the range of the methods' logarithms. rev-vdW-DF2 and optB88-vdW are close kin, so their agreement shows little. Gases are ideal, with their translation, rigid rotation, symmetry number and spin. Calculated vibrations are r²SCAN+rVV10's harmonic ones, of the whole molecule and of the surface's light atoms that it engages. A small imaginary one counts as real, and any under 50 cm⁻¹ is raised to that. Estimated vibrations come from a rule of ours, which turns a gas's rigid motions into soft vibrations and is fitted to calculated ones, so their prefactors are only typical ones. On 919 calculated states, most of them outside that fit, it misses the free energy's thermal part by 12% on average (about 13-fold in a rate at 280 °C), and by far more with bulky ligands, so it's shifted to match a like calculated state where there is one. For a bulky precursor that is bonded or reacting on an insulator's layer, that shift instead comes from fits of ours to how tightly its structure is held, made on about 4,000 calculated states. With each face left out in turn, they miss those states' thermal part by 5% on average (about threefold in a rate at 250 °C). They're less sure in the most crowded states, and at a top that is no saddle. On a conductor's layer the same fits are used, and are less sure, since they were made on insulators. They're corrected there by half of their mean miss on the clean face, for that precursor or else for others. Every site is taken to cover 0.2 nm², to match the calculated one, to ignore its neighbours and to trap each molecule that strikes it while it's empty. Desorption follows from that by detailed balance. “At once” marks a constant over kT/h, about 10¹³ s⁻¹, where this theory fails and no spread is given. A reaction's rate is how fast an unreacted site is converted for good, if that were its only reaction. A product can fall back until its by-product leaves, or until a further step uses it up, which is assumed to take a second. Only the time that a site spends unreacted is counted, so a rate can exceed that step's. A layer's group that leaves as a molecule counts as lost only once it's in the gas. An H atom that splits off an arriving molecule on a metal is assumed not to return. The rate includes the wait for a molecule, so it can't exceed the collisions, and methods that all reach that limit may still differ on the barrier. Tunnelling, other conformers and a weakly bound molecule's free gliding are left out, so the spread isn't the whole error. These are single steps on an ideal face, and not rates of growth.", "celsius": [150, 250, 350], "pressures_Pa": {"inhibitor": 100, "co-reactant": 100}}, "surfaces": {"TiN(100)": {"is": "bare TiN(100)", "work_function_eV": {"r²SCAN+rVV10": 2.79}}, "Al₂O₃": {"is": "amorphous Al₂O₃ with 7.2 OH per nm²", "note": "This is one patch of 1.1 nm² of one glass, whose sites differ from each other and from other patches'.", "slab's_band_edges_from_the_vacuum_eV": {"r²SCAN+rVV10": {"highest_filled": -6.72, "lowest_empty": -2.14}, "HSE06-D3(BJ)": {"highest_filled": -7.6, "lowest_empty": -1.92}}}}, "precursor_on_the_clean_surfaces": {"TiN(100)": {"cell": "1.16 nm², 104 atoms before the gas, 3×3 k-points and 540 eV", "whole_molecule": {"held_by": "1 bond between its N and the face's Ti and 3 bonds between its O and the face's Ti", "shortest_distances_Å": {"its N to the face's Ti": 1.99, "its O to the face's Ti": 2.03}, "its_most_stretched_bond": "N–O, by 11%", "bader_charge_of_the_bound_molecule_e": -1.47, "binding_energy_eV": {"r²SCAN+rVV10": -2.95, "rev-vdW-DF2": -2.28, "optB88-vdW": -2.58, "spread": "0.67 eV (23%)"}, "vibrations": "calculated", "desorption": {"log10_prefactor_per_second_at_250_C": 20.6, "log10_rate_constant_per_second": {"r²SCAN+rVV10": [-14.1, -7.4, -2.9], "rev-vdW-DF2": [-6.1, -0.9, 2.5], "optB88-vdW": [-9.7, 0.1]}}}, "fastest_reaction_by_r²SCAN+rVV10_at_250_C": {"equation": "Mo(MeCp)(CO)₂(NO) → O* + C₈H₇MoNO₂*", "doubts": ["Some of these results are doubtful; see the notes after them."], "sort": "scission of its N–O bond", "lengths_at_its_top_Å": {"N–O, parting": 1.73}, "bader_charge_of_the_gas's_atoms_at_its_end_e": -2.4, "reaction_energy_eV": {"r²SCAN+rVV10": -4.46, "rev-vdW-DF2": -3.53, "optB88-vdW": -3.98, "spread": "0.93 eV (21%)"}, "vibrations": "calculated", "log10_prefactor_per_second_at_250_C": 13.2, "notes_on_the_results": {"doubts": ["Its reaction energy is that of a lower form of the product, to which no way was calculated."]}}, "other_reactions": [{"equation": "Mo(MeCp)(CO)₂(NO) → Mo(MeCp)(CO)(NO)* + CO*", "no_result": "DFT followed it, but its top, its product or its rate was unsound, so its values are left out. As calculated it wasn't clearly faster than those that are given, though it might be."}, {"equation": "Mo(MeCp)(CO)₂(NO) → Mo(MeCp)(CO)₂* + NO*", "doubts": ["Some of these results are doubtful; see the notes after them."], "r²SCAN+rVV10": {"reaction_energy_eV": -2.35}, "notes_on_the_results": {"doubts": ["At 250 °C its product mostly falls back.", "Its reaction energy is that of a lower form of the product, to which no way was calculated."]}}]}, "Al₂O₃": {"cell": "1.11 nm², 111 atoms before the gas, 1×1 k-points and 540 eV", "whole_molecule": {"held_by": "1 bond between its O and the face's Al", "shortest_distances_Å": {"its O to the face's Al": 2.09}, "bader_charge_of_the_bound_molecule_e": 0.0, "binding_energy_eV": {"r²SCAN+rVV10": -1.1, "rev-vdW-DF2": -0.94, "optB88-vdW": -1.22, "HSE06-D3(BJ)": -1.19, "ωB97M-V": -1.27, "spread": "0.33 eV (30%)"}, "vibrations": "calculated", "desorption": {"log10_prefactor_per_second_at_250_C": 18.5, "log10_rate_constant_per_second": {"r²SCAN+rVV10": [6.7, 8.9, 10.4], "rev-vdW-DF2": [8.6, 10.5, 11.8], "optB88-vdW": [5.2, 7.7, 9.4], "HSE06-D3(BJ)": [5.6, 8.1, 9.7], "ωB97M-V": [7.3, 9.1]}}}, "fastest_reaction_by_r²SCAN+rVV10_at_250_C": {"equation": "Mo(MeCp)(CO)₂(NO) → Mo(MeCp)(CO)(NO)* + CO", "sort": "loss of its CO to the gas", "lengths_at_its_top_Å": {"Mo–C, parting": 2.54, "Mo–O, forming": 2.17}, "reaction_energy_with_the_by_product_in_the_gas_eV": {"r²SCAN+rVV10": -0.05, "rev-vdW-DF2": 0.16, "optB88-vdW": -0.09, "HSE06-D3(BJ)": -0.17, "ωB97M-V": -0.63, "spread": "0.79 eV"}, "desorption_barrier_of_the_by_product_eV": {"r²SCAN+rVV10": 0.22, "optB88-vdW": 0.25, "HSE06-D3(BJ)": 0.21, "ωB97M-V": 0.2}, "vibrations": "calculated", "log10_prefactor_per_second_at_250_C": 11.9}, "other_reactions": [{"equation": "O–H* + Mo(MeCp)(CO)₂(NO) → O–Mo(CO)₂(NO)* + MeCpH", "doubts": ["Some of these results are doubtful; see the notes after them."], "r²SCAN+rVV10": {"reaction_energy_with_the_by_product_in_the_gas_eV": 0.77, "the_same_with_the_product_settled_to_a_lower_form_which_the_rates_do_not_use_eV": 0.52}, "notes_on_the_results": {"doubts": ["A stretch of its way has no located saddle, and a higher one may lie there.", "Its rate has the by-product leave before the product takes its settled form, which has more bonds to the face. If the two go together, the reaction may last more readily than its rate says, by up to 1.1 decades in r²SCAN+rVV10 at 250 °C.", "On its path the molecule comes near its periodic image, so the values include that contact."]}}]}}, "inhibitor_on_the_clean_surfaces": {"TiN(100)": {"cell": "1.16 nm², 104 atoms before the gas, 3×3 k-points and 510 eV", "whole_molecule": {"held_by": "1 bond between its N and the face's Ti", "shortest_distances_Å": {"its N to the face's Ti": 2.37}, "bader_charge_of_the_bound_molecule_e": -0.05, "binding_energy_eV": {"r²SCAN+rVV10": -1.35, "rev-vdW-DF2": -1.16, "optB88-vdW": -1.31, "spread": "0.19 eV (14%)"}, "vibrations": "calculated", "desorption": {"log10_prefactor_per_second_at_250_C": 17.6, "log10_rate_constant_per_second": {"r²SCAN+rVV10": [2.8, 5.7, 7.6], "rev-vdW-DF2": [5.0, 7.5, 9.1], "optB88-vdW": [3.2, 6.0, 7.9], "spread": [2.2, 1.8]}}}, "fastest_reaction_by_r²SCAN+rVV10_at_250_C": {"equation": "aniline → NHPh* + H*, by N–H scission, with the H going to the face's N", "doubts": ["Some of these results are doubtful; see the notes after them."], "sort": "scission of its N–H bond at the face's N", "lengths_at_its_top_Å": {"N–H, parting": 1.37, "H–N, forming": 1.25}, "bader_charge_of_the_gas's_atoms_at_its_end_e": -0.31, "reaction_energy_eV": {"r²SCAN+rVV10": -0.71, "rev-vdW-DF2": -0.42, "optB88-vdW": -0.57, "spread": "0.29 eV (41%)"}, "vibrations": "calculated and estimated", "log10_prefactor_per_second_at_250_C": 12.7, "notes_on_the_results": {"doubts": ["By r²SCAN+rVV10 at 250 °C its H could return within a second, so its rate holds only if that H is carried off."]}}, "other_reactions": [{"equation": "aniline → C₆H₆N* + H*, by C–H scission, on the face's metal atoms", "doubts": ["Some of these results are doubtful; see the notes after them."], "notes_on_the_results": {"doubts": ["Its reaction energy is that of a lower form of the product, to which no way was calculated."]}}, {"equation": "aniline → C₆H₆N* + H*, by C–H scission, with the H going to the face's N", "r²SCAN+rVV10": {"reaction_energy_eV": -0.03}, "notes_on_the_results": {"doubts": ["At 250 °C its product mostly falls back."]}}]}, "Al₂O₃": {"cell": "1.11 nm², 111 atoms before the gas, 1×1 k-points and 540 eV", "whole_molecule": {"held_by": "1 bond between its N and the face's Al", "shortest_distances_Å": {"its N to the face's Al": 2.1}, "its_most_stretched_bond": "N–C, by 3%", "bader_charge_of_the_bound_molecule_e": 0.04, "binding_energy_eV": {"r²SCAN+rVV10": -1.44, "rev-vdW-DF2": -1.32, "optB88-vdW": -1.52, "HSE06-D3(BJ)": -1.51, "ωB97M-V": -1.55, "spread": "0.23 eV (16%)"}, "vibrations": "calculated", "desorption": {"log10_prefactor_per_second_at_250_C": 18.0, "log10_rate_constant_per_second": {"r²SCAN+rVV10": [2.4, 5.4, 7.4], "rev-vdW-DF2": [6.6, 8.4], "optB88-vdW": [6.8], "HSE06-D3(BJ)": [1.7, 4.8, 6.9], "ωB97M-V": [6.6]}}}, "fastest_reaction_by_r²SCAN+rVV10_at_250_C": {"equation": "OH* + aniline → NHPh* + H₂O", "sort": "condensation of its N–H with the face's O–H group", "lengths_at_its_top_Å": {"N–H, parting": 1.31, "H–O, forming": 1.21, "Al–N, forming": 1.96}, "reaction_energy_with_the_by_product_in_the_gas_eV": {"r²SCAN+rVV10": 0.28, "rev-vdW-DF2": 0.31, "optB88-vdW": 0.21, "HSE06-D3(BJ)": 0.16, "ωB97M-V": 0.24, "spread": "0.15 eV (54%)"}, "the_same_with_the_product_settled_to_a_lower_form_which_the_rates_do_not_use_eV": {"r²SCAN+rVV10": 0.14, "rev-vdW-DF2": 0.18, "optB88-vdW": 0.05, "HSE06-D3(BJ)": -0.06, "ωB97M-V": 0.05, "spread": "0.24 eV (171%)"}, "desorption_barrier_of_the_by_product_eV": {"r²SCAN+rVV10": 0.61, "rev-vdW-DF2": 0.57, "optB88-vdW": 0.6, "HSE06-D3(BJ)": 0.6, "ωB97M-V": 0.57, "spread": "0.04 eV (7%)"}, "vibrations": "calculated", "log10_prefactor_per_second_at_250_C": 12.6}, "other_reactions": [{"equation": "aniline → NHPh* + H*, by N–H scission", "r²SCAN+rVV10": {"reaction_energy_eV": -0.71}, "notes_on_the_results": {"doubts": ["At 250 °C its product mostly falls back."]}}]}}, "inhibitor_layers": {"TiN(100)": {"form": "a layer of C₆H₆N from aniline, held by N–Ti bonds (aniline → C₆H₆N* + ½ H₂)", "doubts": ["Some of these results are doubtful; see the notes after them."], "molecules_in_the_cell": 8, "height_Å": 6.5, "bonds_to_the_face": {"N–Ti": {"for_each_molecule": 1.0, "mean_Å": 1.97}}, "share_of_the_face_hidden_from_above": 0.92, "widest_opening_from_above_Å": 0.9, "widest_opening_with_one_missing_Å": 2.0, "energy_of_adding_the_first_eV": {"r²SCAN+rVV10": -1.27, "rev-vdW-DF2": -0.99, "optB88-vdW": -1.19, "spread": "0.28 eV (22%)"}, "loss_by_H₂": {"equation": "C₆H₆N* + H₂ → aniline + H*", "note": "In r²SCAN+rVV10 its top is crossed far faster than this, and the rate is set by the escape of what leaves.", "reaction_energy_with_the_by_product_adsorbed_eV": {"r²SCAN+rVV10": -0.02, "rev-vdW-DF2": 0.06, "optB88-vdW": 0.09, "spread": "0.11 eV"}, "reaction_energy_with_the_by_product_in_the_gas_eV": {"r²SCAN+rVV10": 1.66, "optB88-vdW": 1.86}, "vibrations": "calculated", "log10_rate_per_molecule_per_second": {"r²SCAN+rVV10": [-11.3, -7.4, -4.8], "rev-vdW-DF2": [-10.7, -6.9], "optB88-vdW": [-13.8, -9.4, -6.5]}}, "notes_on_the_results": {"doubts": ["The program warned of the cell with 4 molecules (density in vacuum).", "The program warned of the cell with 5 molecules (density in vacuum).", "The program warned of the cell with 6 molecules (density in vacuum).", "The program warned of the cell with 7 molecules (density in vacuum).", "The program warned of the cell with 8 molecules (density in vacuum).", "The program warned of the cell with 9 molecules (density in vacuum).", "The program warned of the layer with a hole (density in vacuum)."]}}, "Al₂O₃": {"form": "a layer of C₆H₆N from aniline, held by N–Al bonds, in place of some of the face's OH (aniline + OH* → C₆H₆N* + H₂O)", "molecules_in_the_cell": 5, "bonds_to_the_face": {"N–Al": {"mean_Å": 1.93}}, "hydrogen_bonds": {"the face's O–H to its N": {"for_each_molecule": 0.4, "mean_Å": 2.1}}, "share_of_the_face_hidden_from_above": 0.94, "widest_opening_with_one_missing_Å": 2.7, "face's_protons_left_in_the_cell": {"O–H": 3}, "energy_of_adding_the_first_eV": {"r²SCAN+rVV10": 0.14, "optB88-vdW": 0.05, "HSE06-D3(BJ)": -0.06, "ωB97M-V": 0.06}, "loss_by_heat": {"equation": "C₆H₆N* + H* → aniline", "doubts": ["Some of these results are doubtful; see the notes after them."], "note": "In r²SCAN+rVV10 its top is crossed far faster than this, and the rate is set by the escape of what leaves.", "reaction_energy_with_the_by_product_adsorbed_eV": {"r²SCAN+rVV10": -0.53, "rev-vdW-DF2": -0.49, "optB88-vdW": -0.52, "HSE06-D3(BJ)": -0.57, "ωB97M-V": -0.64, "spread": "0.15 eV (28%)"}, "reaction_energy_with_the_by_product_in_the_gas_eV": {"r²SCAN+rVV10": 1.11, "rev-vdW-DF2": 1.03, "optB88-vdW": 1.32, "HSE06-D3(BJ)": 1.11, "ωB97M-V": 1.23, "spread": "0.29 eV (26%)"}, "vibrations": "calculated", "log10_rate_per_molecule_per_second": {"r²SCAN+rVV10": [0.8, 4.2, 6.6], "rev-vdW-DF2": [2.2, 5.4, 7.5], "optB88-vdW": [2.4, 5.0], "HSE06-D3(BJ)": [0.4, 6.3], "ωB97M-V": [-1.8, 2.1, 4.8]}, "notes_on_the_results": {"doubts": ["The layer is crowded, in that its weakest molecule gains 0.3 eV less than a lone one in r²SCAN+rVV10. Any one molecule's loss can relieve that, so a fast loss may only thin the layer."]}}, "loss_by_H₂": {"equation": "C₆H₆N* + H₂ → aniline + H*", "doubts": ["Some of these results are doubtful; see the notes after them."], "reaction_energy_with_the_by_product_in_the_gas_eV": {"r²SCAN+rVV10": 1.55, "optB88-vdW": 1.68, "HSE06-D3(BJ)": 1.52, "ωB97M-V": 1.68}, "vibrations": "calculated", "log10_rate_per_molecule_per_second": {"r²SCAN+rVV10": [-16.8, -12.8, -10.2], "rev-vdW-DF2": [-16.6, -12.7], "optB88-vdW": [-16.9, -12.9, -10.2], "HSE06-D3(BJ)": [-17.0, -13.0, -10.3], "ωB97M-V": [-18.5, -14.3, -11.4]}, "notes_on_the_results": {"doubts": ["The layer is crowded, in that its weakest molecule gains 0.3 eV less than a lone one in r²SCAN+rVV10. Any one molecule's loss can relieve that, so a fast loss may only thin the layer."]}}, "notes_on_the_results": {"doubts": ["At 200 °C, with the inhibitor at 100 Pa and what it gives off at 0.1 Pa, this layer's free energy is about 1.2 eV a cell above that of the clean face, by r²SCAN+rVV10 and a lone molecule's thermal terms. So it would fill only with more of the inhibitor, or less of that gas."]}}}, "precursor_on_a_full_layer": {"TiN(100)": {"cell": "1.78 nm², with 264 atoms in the slab and its layer, 2×2 k-points and a cutoff of 540 eV", "not_searched": ["The clean face's reaction Mo(MeCp)(CO)₂(NO) → Mo(MeCp)(CO)₂* + NO* wasn't searched here.", "The clean face's reaction Mo(MeCp)(CO)₂(NO) → Mo(MeCp)(CO)(NO)* + CO* wasn't searched here."], "whole_molecule": {"held_by": "no bond or hydrogen bond, going by distances", "shortest_distances_Å": {"its C to an inhibitor's H": 2.63}, "bader_charge_of_the_bound_molecule_e": -0.01, "binding_energy_eV": {"r²SCAN+rVV10": -0.52, "rev-vdW-DF2": -0.43, "optB88-vdW": -0.62, "spread": "0.19 eV (37%)"}, "vibrations": "estimated", "desorption": {"log10_rate_constant_per_second": {"r²SCAN+rVV10": ["at once", "at once", "at once"], "rev-vdW-DF2": ["at once", "at once", "at once"], "optB88-vdW": [11.8, 13.0, "at once"]}}}}, "Al₂O₃": {"note": "These take the layer as given, though r²SCAN+rVV10 doesn't show it to stay at 150 or 250 or 350 °C.", "cell": "1.11 nm², with 166 atoms in the slab and its layer, 1×1 k-points and a cutoff of 540 eV", "whole_molecule": {"held_by": "no bond or hydrogen bond, going by distances", "shortest_distances_Å": {"its Mo to an inhibitor's H": 3.15}, "bader_charge_of_the_bound_molecule_e": -0.01, "binding_energy_eV": {"r²SCAN+rVV10": -0.59, "rev-vdW-DF2": -0.53, "optB88-vdW": -0.76, "HSE06-D3(BJ)": -0.64, "ωB97M-V": -0.67, "spread": "0.23 eV (39%)"}, "vibrations": "estimated", "desorption": {"log10_rate_constant_per_second": {"r²SCAN+rVV10": [12.2, "at once", "at once"], "rev-vdW-DF2": [12.9, "at once", "at once"], "optB88-vdW": [10.2, 11.7, 12.6], "HSE06-D3(BJ)": [11.6, 12.8, "at once"], "ωB97M-V": [11.2, 12.5, "at once"], "spread": [2.7, null, null]}}}}}, "precursor_on_a_layer_with_one_molecule_missing": {"TiN(100)": {"cell": "1.78 nm², with 251 atoms in the slab and its layer, 2×2 k-points and a cutoff of 540 eV", "not_searched": ["The clean face's reaction Mo(MeCp)(CO)₂(NO) → Mo(MeCp)(CO)₂* + NO* wasn't searched here.", "The clean face's reaction Mo(MeCp)(CO)₂(NO) → Mo(MeCp)(CO)(NO)* + CO* wasn't searched here."], "whole_molecule": {"held_by": "no bond or hydrogen bond, going by distances", "shortest_distances_Å": {"its O to an inhibitor's H": 2.51}, "height_of_its_Mo_above_the_undisturbed_layer's_highest_heavy_atom_Å": 2.2, "bader_charge_of_the_bound_molecule_e": -0.03, "binding_energy_eV": {"r²SCAN+rVV10": -0.74, "rev-vdW-DF2": -0.66, "optB88-vdW": -0.94, "spread": "0.28 eV (38%)"}, "vibrations": "estimated", "desorption": {"log10_prefactor_per_second_at_250_C": 17.9, "log10_rate_constant_per_second": {"r²SCAN+rVV10": [10.4, 11.9, 12.8], "rev-vdW-DF2": [11.3, 12.6, "at once"], "optB88-vdW": [8.0, 9.9, 11.2], "spread": [3.3, 2.7, null]}}}, "fastest_reaction_by_r²SCAN+rVV10_at_250_C": {"doubts": ["Some of these results are doubtful; see the notes after them."], "sort": "scission of its N–O bond", "reaction_energy_eV": {"r²SCAN+rVV10": -3.51, "rev-vdW-DF2": -2.59, "optB88-vdW": -3.18, "spread": "0.92 eV (26%)"}, "vibrations": "estimated", "log10_prefactor_per_second_at_250_C": 12.1, "notes_on_the_results": {"doubts": ["A constrained structure stands in for its transition state, so its rate is rough.", "Its top is a structure with the whole precursor held where its way in between the inhibitors was hardest in the learned potential. That top, and so the barrier, are those of getting in between the inhibitors, and not of the change in bonds.", "Other bonds changed too, or an inhibitor was pushed up, and the energies include that."]}}}, "Al₂O₃": {"note": "These take the layer as given, though r²SCAN+rVV10 doesn't show it to stay at 150 or 250 or 350 °C.", "cell": "1.11 nm², with 155 atoms in the slab and its layer, 1×1 k-points and a cutoff of 540 eV", "whole_molecule": {"held_by": "no bond or hydrogen bond, going by distances", "shortest_distances_Å": {"its H to an inhibitor's C": 2.6}, "height_of_its_Mo_above_the_undisturbed_layer's_highest_heavy_atom_Å": 1.9, "bader_charge_of_the_bound_molecule_e": -0.03, "binding_energy_eV": {"r²SCAN+rVV10": -0.64, "rev-vdW-DF2": -0.54, "optB88-vdW": -0.83, "HSE06-D3(BJ)": -0.68, "ωB97M-V": -0.71, "spread": "0.29 eV (45%)"}, "vibrations": "estimated", "desorption": {"log10_prefactor_per_second_at_250_C": 17.9, "log10_rate_constant_per_second": {"r²SCAN+rVV10": [11.6, 12.8, "at once"], "rev-vdW-DF2": [12.8, "at once", "at once"], "optB88-vdW": [9.4, 11.0, 12.1], "HSE06-D3(BJ)": [11.2, 12.5, "at once"], "ωB97M-V": [10.7, 12.1, 13.0], "spread": [null, null]}}}, "fastest_reaction_by_r²SCAN+rVV10_at_250_C": {"equation": "[C₆H₆N]* + Mo(MeCp)(CO)₂(NO) → [C₆H₆N]Mo(MeCp)(CO)(NO)* + CO, where the inhibitor's group is in square brackets", "doubts": ["Some of these results are doubtful; see the notes after them."], "sort": "an attack at a lone pair of the inhibitor's N", "lengths_at_its_top_Å": {"Mo–C, parting": 2.36, "Mo–N, forming": 2.54}, "reaction_energy_with_the_by_product_in_the_gas_eV": {"r²SCAN+rVV10": 0.52, "rev-vdW-DF2": 0.75, "optB88-vdW": 0.37, "HSE06-D3(BJ)": 0.48, "ωB97M-V": -0.01, "spread": "0.76 eV (146%)"}, "desorption_barrier_of_the_by_product_eV": {"r²SCAN+rVV10": 0.12, "rev-vdW-DF2": 0.1, "optB88-vdW": 0.14, "HSE06-D3(BJ)": 0.12, "ωB97M-V": 0.12, "spread": "0.04 eV (33%)"}, "vibrations": "estimated", "log10_prefactor_per_second_at_250_C": 10.6, "notes_on_the_results": {"doubts": ["Its saddle wasn't followed down to the reactants and the products."]}}}}, "comparison": {"about": "These are calculated steps on ideal slabs, and no forecast of whether or where a film grows, even where the methods agree. A rule that we built on such steps called 22 of 50 published cases of selective deposition rightly (44%), where always saying “no selectivity” gets 25. What follows comes from the same states as the rates above. The precursor's uptake is how often an empty site gains it for at least a second. Where the bound molecule stays that long, every collision is assumed to count, less any that a calculated saddle before that state turns back. Otherwise it's the collisions times the chance of its likeliest reaction that leaves its central atom there. It has a range where a product can fall back or carry that atom off, or where the whole molecule, if it ignored its neighbours, would fill most sites but leaves within a second, as the further step that uses that state up takes a second or no time. Where r²SCAN+rVV10 has a by-product leave within that second, its calculated exit is the further step, and gives no range. By our own criterion the inhibitor stays where a lone molecule takes the layer's form within 100 s at 100 Pa, and then can't return to the gas within a second. A form that loses an H to a metal, or an acidic one to a bare metallic nitride's N or a metal's adsorbed O (whose hop to the metal is assumed), stays instead unless it's over 0.2 eV uphill in free energy, with that H adsorbed or gone as H₂ at 0.1 Pa, and always where we lack the H's energy. The layer is then taken to be complete, unless heat removes one of its molecules, or takes one over the top of a scission on a metal (other than a β hydrogen's), within a second, which may only thin it, and the precursor then has no rate. Nor has it where a form that wouldn't last crosses such a top, or loses one of two fragments other than H, sooner than it returns to the gas. Otherwise, where no form stays the surface is taken to be clean, though a few molecules may still break there, and where only another form does, whose layer wasn't calculated, the precursor has no rate. A layer is full by our own cut-off on what a further molecule gains, and a missing molecule's site is as it was before the inhibitor came. Further bonds, cross-links and reactions of a molecule's leftover ligands are left out, and only a few sorts of loss were searched. A form that has given off a by-product is assumed not to return, though on a hydroxylated oxide it might, by taking a neighbouring OH's proton.", "the_inhibitor's_fate": {"TiN(100)": {"note": "These leave out its decomposition, which has no calculated rate.", "r²SCAN+rVV10": ["stays unless it decomposes", "stays unless it decomposes", "stays unless it decomposes"], "rev-vdW-DF2": ["stays unless it decomposes", "stays unless it decomposes", "stays unless it decomposes"], "optB88-vdW": ["stays unless it decomposes", "stays unless it decomposes", "stays unless it decomposes"]}, "Al₂O₃": {"r²SCAN+rVV10": ["reacts too slowly to stay", "thins or decomposes", "thins or decomposes"], "rev-vdW-DF2": ["reacts too slowly to stay", "reacts too slowly to stay", "reacts too slowly to stay"], "optB88-vdW": ["reacts too slowly to stay", "thins or decomposes", "thins or decomposes"], "HSE06-D3(BJ)": ["reacts too slowly to stay", "thins or decomposes", "thins or decomposes"], "ωB97M-V": ["reacts too slowly to stay", "reacts too slowly to stay", "thins or decomposes"]}}, "log10_of_the_precursor's_uptake_on_TiN(100)_over_that_on_Al₂O₃": {"without the inhibitor": {"r²SCAN+rVV10": [8.9, 8.4, 8.0], "rev-vdW-DF2": [10.3, 9.2, 8.6], "optB88-vdW": [7.7, 6.7, 6.2], "spread": [2.6, 2.5, 2.4]}}, "at_250_C": {"the inhibitor": "By r²SCAN+rVV10, on TiN(100) the inhibitor stays unless it decomposes, and on Al₂O₃ it thins or decomposes. On TiN(100) the layer's form lasts only if the H that it loses is carried off. On TiN(100) no rate is given for the layer's loss by heat. On Al₂O₃ heat removes a better-held molecule of the layer in about 10^-4 s (C₆H₆N* + H* → aniline, +1.1 eV). What that leaves can differ from the calculated gap. By rev-vdW-DF2 and ωB97M-V, on Al₂O₃ it reacts too slowly to stay.", "without the inhibitor": "By r²SCAN+rVV10, on TiN(100) the precursor binds by 3.0 eV and stays, and is assumed to be taken up at every collision, which is an upper limit, as any barrier on its way in is left out. On Al₂O₃ the precursor is taken up by reacting (Mo(MeCp)(CO)₂(NO) → Mo(MeCp)(CO)(NO)* + CO), at about 10^-4 s⁻¹. Its calculated uptake is at least tenfold faster on TiN(100) by all 3 methods."}}, "run_times": {"about": "Measured hours of all the calculations that this pair draws on, most of which other records share. A card is a GPU.", "programs": ["dft", "dft", "PET-MAD-S 1.6.0", "simple-dftd3 1.7"], "r²SCAN+rVV10": {"core_hours": 1890.9}, "rev-vdW-DF2": {"core_hours": 193.64}, "optB88-vdW": {"core_hours": 204.12}, "HSE06-D3(BJ)": {"core_hours": 53.08, "card_hours": 0.12}, "ωB97M-V": {"core_hours": 172.76, "card_hours": 0.19}, "searches, and other runs": {"core_hours": 1168.23, "card_hours": 0.35}}}